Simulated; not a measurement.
{"material": "GaN with Fe on 4.17% of the cation sites, stress-free", "series": ["GaN with 2 X on cation sites, in a cell of 48 formula units, stress-free: the element X changes", "GaN with n Fe on cation sites, in a cell of 48 formula units, stress-free: the number n changes"], "method": "Plane-wave PAW DFT in our DFT code, with static nuclei, in a neutral periodic cell of 48 formula units, Ga46Fe2N48. Structures were searched with the learned potential PET-MAD, which also proposed the steps, and relaxed on r²SCAN+rVV10's forces at the k-point (¼, ¼, ¼). Values in r²SCAN, PBEsol and LDA are each relaxed again in that functional, on its own lattice, and HSE06's are single points on the r²SCAN+rVV10 structures. Energies, gaps and charges are taken on four k-points that include Γ, after a search for lower electronic states, which also tries spin in the main method, and in the others if the gap is narrow. A gap is between the last filled and the first empty level there, a defect's included. The smooth cutoff is centred at 570 eV, or 510 eV in HSE06. The cell's size and c/a are free, and it keeps its hexagonal shape. The cations are in one fixed quasi-random arrangement. The moments of Fe start high and parallel, and there is no Hubbard U. The search for lower states seldom changes that order, though opposed moments can lie lower, and by unlike amounts in different structures. Coordinations are Hoppe's effective ones, with their weighted bond lengths. The dopants' and vacancies' sites aren't searched again in the reversed state, so it can differ in energy. Uniform reversal is a climbing elastic band on which the columns of atoms along c are held in step. The atoms are otherwise free. A barrier is its top over the starting state. That top wasn't tested for a second unstable direction, so a lower way may lie beside it. The polarisation is half the charge that a reversal moves along c, by Berry phases. Those phases, and the images' and the reversed state's energies, are at (¼, ¼, ¼). The steepest slope is the field along c at which the band's own path would run downhill throughout. Nothing is relaxed in a field, so it only estimates the intrinsic coercive field. Real films switch by nuclei and moving walls, at lower fields. The free path holds no atoms, and its barrier depends on the cell's size. It was searched with PET-MAD, on which its way between the saddles rests. The other methods have only the saddle that is highest in the main one.", "known_errors": ["The checks against measurements give mean differences, for r²SCAN+rVV10 unless another method is named. Our marks were set beforehand. A value's is in brackets, and changes between compositions or stresses have to be within 50% of their size, with 80% going the right way.", "The polarisation, against the remanent one of AlScN, AlBN, AlYN, AlGdN, GaScN and ZnMgO films: 7% off on 15 values (mark 10%); the changes are 37% off; 6 of 6 go the right way. This met our marks.", "The steepest slope of a uniform reversal's energy against its polarisation, in stress-free cells, against alloy films' coercive fields: 4.0 times as large on 9 values (mark 50%). This missed our marks. In clamped AlScN it's 6 times. Films switch by nuclei and moving walls.", "That slope's relative changes, against those of coercive fields: the changes are 39% off; 12 of 14 go the right way. This met our marks.", "Barriers have no measured values. Other dopants weren't checked, nor the effects of vacancies.", "VASP's r²SCAN+rVV10 differs by 1% on 6 barriers (of 228 meV per formula unit on average).", "In undoped crystals, on 24 barriers (of 409 meV per formula unit on average), the differences from the RPA are 3% for r²SCAN+rVV10, 4% for r²SCAN, 8% for PBEsol, 4% for LDA and 2% for HSE06.", "The free path is searched twice, the second time harder, and the lower sound one is kept. ", "Our DFT code warns that the Berry phases' mesh is coarse, but 2×2×4 k-points changed 7 polarisations by 0.2% at most.", "Another quasi-random arrangement of the dopants changed 12 uniform barriers by 4% on average, and 19 meV per formula unit at most."], "starting_state": {"r²SCAN+rVV10": {"a_A": 3.179, "c_A": 5.176, "c_over_a": 1.628, "mean_u": 0.3767, "least_and_most_buckling_of_a_column_A": [0.63, 0.64], "volume_per_cation_site_A3": 22.65, "by_element": {"Ga": {"coordination": 4.0, "bond_A": 1.944, "bader_charge_e": 1.67}, "Fe": {"coordination": 4.0, "bond_A": 1.963, "bader_charge_e": 1.54}, "N": {"coordination": 4.0, "bond_A": 1.945, "bader_charge_e": -1.66}}, "moment_muB": 10.0}, "gap_eV": {"r²SCAN+rVV10": 1.86, "HSE06": 3.12}}, "uniform_reversal": {"by the layered hexagonal structure": {"motion": "Each buckled layer flattens, and buckles the other way.", "barrier_meV_per_formula_unit": {"r²SCAN+rVV10": 470.4, "r²SCAN": 476.1, "PBEsol": 446.5, "LDA": 463.8, "HSE06": 472.0}, "no_polarisation": {"r²SCAN+rVV10": "The Berry phase's branch couldn't be followed from one image to the next.", "r²SCAN": "The Berry phase's branch couldn't be followed from one image to the next.", "PBEsol": "The Berry phase's branch couldn't be followed from one image to the next.", "LDA": "The Berry phase's branch couldn't be followed from one image to the next."}, "reversed_state's_energy_meV_per_formula_unit": {"r²SCAN+rVV10": 0.0, "r²SCAN": 0.0, "PBEsol": 0.0, "LDA": 0.0}, "r²SCAN+rVV10": {"images": {"energy_meV_per_formula_unit": [0.0, 24.0, 86.9, 183.5, 309.2, 423.7, 471.0, 423.8, 309.1, 183.2, 86.8, 24.0, 0.0], "largest_force_left_eV_per_A": 0.06}}, "top": {"r²SCAN+rVV10": {"a_A": 3.306, "c_A": 4.694, "c_over_a": 1.42, "mean_u": 0.5, "least_and_most_buckling_of_a_column_A": [0.0, 0.0], "volume_per_cation_site_A3": 22.21, "by_element": {"Ga": {"coordination": 3.5, "bond_A": 1.936, "bader_charge_e": 1.71}, "Fe": {"coordination": 3.6, "bond_A": 1.97, "bader_charge_e": 1.54}, "N": {"coordination": 3.5, "bond_A": 1.937, "bader_charge_e": -1.7}}, "moment_muB": 10.0}, "gap_eV": {"r²SCAN+rVV10": 1.54, "HSE06": 2.72}}}}, "lowest_free_path_found": {"search": "PET-MAD relaxed 10 paths, towards 1 reversed state. The one that was kept, by its r²SCAN+rVV10 top, began as the route by the layered hexagonal structure, taken as a moving front. It has 21 high summits in PET-MAD, of which r²SCAN+rVV10 refined 1.", "barrier_meV_per_formula_unit": {"r²SCAN+rVV10": 123.3, "r²SCAN": 117.1, "PBEsol": 115.5, "LDA": 123.4, "HSE06": 113.7}, "r²SCAN+rVV10": {"barrier_eV_per_cell": 5.92, "barrier_over_the_lowest_uniform_one": 0.26, "columns_at_the_top": {"under a fifth of the way": 7, "on their way": 1, "over four fifths of the way": 16}}, "top": {"r²SCAN+rVV10": {"a_A": 3.195, "c_A": 5.251, "c_over_a": 1.643, "mean_u": 0.5454, "least_and_most_buckling_of_a_column_A": [-0.67, 0.68], "volume_per_cation_site_A3": 23.21, "by_element": {"Ga": {"coordination": 3.9, "bond_A": 1.94, "bader_charge_e": 1.67}, "Fe": {"coordination": 4.0, "bond_A": 1.965, "bader_charge_e": 1.53}, "N": {"coordination": 3.9, "bond_A": 1.941, "bader_charge_e": -1.67}}, "moment_muB": 10.0}, "gap_eV": {"r²SCAN+rVV10": 1.85, "HSE06": 3.04}}}, "changes": {"from": "GaN, stress-free", "the barrier to uniform reversal by the layered hexagonal structure, in meV per formula unit": {"r²SCAN+rVV10": -19.8, "r²SCAN": -19.3, "PBEsol": -21.6, "LDA": -23.2, "HSE06": -17.7, "methods_agree_on_the_sign": "yes"}, "the barrier on the lowest free path found, in meV per formula unit": {"r²SCAN+rVV10": -2.9, "r²SCAN": -2.9, "PBEsol": -3.0, "LDA": -3.2, "HSE06": -2.7, "methods_agree_on_the_sign": "yes"}}, "r²SCAN+rVV10_structure_at_the_top_by_the_layered_hexagonal_structure": {"cell_A": [[9.917, 0.0, 0.0], [0.0, 11.451, 0.0], [0.0, 0.0, 9.388]], "fractional_positions": {"Ga": "0.0005 0.0001 0.9689; 0.1670 0.2501 0.9683; 0.0008 0.1668 0.2195; 0.1667 0.4171 0.2189; 0.9994 0.0000 0.4695; 0.1662 0.2515 0.4700; 0.0001 0.1667 0.7189; 0.1666 0.4173 0.7194; 0.9999 0.5000 0.9695; 0.1668 0.7502 0.9690; 0.0006 0.6667 0.2189; 0.1667 0.9166 0.2207; 0.9992 0.4998 0.4689; 0.1657 0.7490 0.4693; 0.9994 0.6666 0.7195; 0.1667 0.9165 0.7177; 0.3332 0.0001 0.9688; 0.4997 0.2496 0.9690; 0.3326 0.1668 0.2209; 0.4995 0.4156 0.2190; 0.5005 0.2511 0.4694; 0.3334 0.1668 0.7175; 0.5003 0.4170 0.7194; 0.3335 0.5002 0.9695; 0.5000 0.7503 0.9707; 0.3325 0.6670 0.2197; 0.4989 0.9176 0.2208; 0.3335 0.5002 0.4688; 0.5011 0.7490 0.4676; 0.3337 0.6669 0.7186; 0.5000 0.9164 0.7176; 0.6663 0.9998 0.9698; 0.8333 0.2494 0.9690; 0.6665 0.1664 0.2195; 0.8338 0.4151 0.2183; 0.6675 0.9997 0.4686; 0.8333 0.2496 0.4694; 0.6665 0.1664 0.7189; 0.8330 0.4166 0.7201; 0.6666 0.4999 0.9709; 0.8333 0.7502 0.9707; 0.8343 0.9177 0.2191; 0.6674 0.4999 0.4675; 0.8333 0.7500 0.4677; 0.6668 0.6666 0.7196; 0.8332 0.9164 0.7193", "Fe": "0.3331 0.0001 0.4696; 0.6668 0.6666 0.2187", "N": "0.0010 0.0008 0.2194; 0.1668 0.2506 0.2198; 0.0002 0.1668 0.4701; 0.1662 0.4180 0.4694; 0.9999 0.9998 0.7190; 0.1668 0.2504 0.7186; 0.0004 0.1667 0.9682; 0.1668 0.4167 0.9689; 0.9998 0.4999 0.2182; 0.1665 0.7503 0.2199; 0.9989 0.6659 0.4690; 0.1646 0.9154 0.4698; 0.9996 0.5000 0.7202; 0.1665 0.7497 0.7185; 0.0001 0.6668 0.9694; 0.1669 0.9166 0.9686; 0.3324 0.0007 0.2193; 0.4994 0.2490 0.2199; 0.3332 0.1691 0.4700; 0.5006 0.4177 0.4685; 0.3335 0.9999 0.7191; 0.5001 0.2503 0.7185; 0.3332 0.1666 0.9683; 0.4999 0.4164 0.9698; 0.3334 0.5002 0.2190; 0.4980 0.7512 0.2196; 0.3335 0.6668 0.4690; 0.5020 0.9154 0.4687; 0.3336 0.5002 0.7193; 0.5003 0.7500 0.7187; 0.3334 0.6669 0.9693; 0.4996 0.9167 0.9697; 0.6665 0.9998 0.2193; 0.8338 0.2487 0.2189; 0.6666 0.1665 0.4694; 0.8332 0.4161 0.4686; 0.6666 0.9997 0.7191; 0.8332 0.2499 0.7195; 0.6663 0.1665 0.9691; 0.8332 0.4163 0.9698; 0.6668 0.4976 0.2183; 0.8354 0.7512 0.2186; 0.6675 0.6659 0.4691; 0.8334 0.9164 0.4685; 0.6668 0.5001 0.7200; 0.8331 0.7500 0.7197; 0.6665 0.6668 0.9692; 0.8334 0.9170 0.9699"}}, "run_times": ["one route's r²SCAN+rVV10 relaxations and elastic bands in our DFT code, with starts and steps from PET-MAD (96 atoms): 1,710 s on 8 vCPUs (AMD EPYC 9755).", "a search for paths with PET-MAD, and its r²SCAN+rVV10 saddles in our DFT code, 2 runs (96 atoms): 2,426 to 4,494 s each on 16 vCPUs (AMD EPYC 9755, Intel Xeon 6975P-C).", "r²SCAN+rVV10 single points in our DFT code, with a search for lower electronic states and Bader charges (96 atoms): 1,761 s on 8 vCPUs (AMD EPYC 9755).", "the phases, bands and saddle relaxed again in r²SCAN, in our DFT code, with steps from PET-MAD (96 atoms): 1,401 s on 8 vCPUs (AMD EPYC 9755).", "r²SCAN single points in our DFT code, with a search for lower electronic states (96 atoms): 2,065 s on 8 vCPUs (AMD EPYC 9755).", "the phases, bands and saddle relaxed again in PBEsol, in our DFT code, with steps from PET-MAD (96 atoms): 787 s on 8 vCPUs (AMD EPYC 9755).", "PBEsol single points in our DFT code, with a search for lower electronic states (96 atoms): 1,655 s on 8 vCPUs (AMD EPYC 9755).", "the phases, bands and saddle relaxed again in LDA, in our DFT code, with steps from PET-MAD (96 atoms): 833 s on 8 vCPUs (AMD EPYC 9755).", "LDA single points in our DFT code, with a search for lower electronic states (96 atoms): 1,444 s on 8 vCPUs (Intel Xeon Platinum 8488C).", "HSE06 single points in our DFT code, with a search for lower electronic states (96 atoms): 125 s on one H100.", "r²SCAN+rVV10 single points in our DFT code, with a search for lower electronic states and Berry phases (96 atoms): 2,307 s on 8 vCPUs (AMD EPYC 9755).", "r²SCAN single points in our DFT code, with a search for lower electronic states and Berry phases (96 atoms): 2,374 s on 8 vCPUs (AMD EPYC 9755).", "PBEsol single points in our DFT code, with a search for lower electronic states and Berry phases (96 atoms): 918 s on 8 vCPUs (AMD EPYC 9755).", "LDA single points in our DFT code, with a search for lower electronic states and Berry phases (96 atoms): 1,244 s on 8 vCPUs (AMD EPYC 9755)."]}